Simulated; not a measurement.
{"formula": "SrNi3Pd4O12", "space_group": "Im-3", "property": "magnetic moments under pressure", "method": {"name": "r²SCAN+U (U = 2.4 eV on Ni), from cells of slightly less and more volume with the shape and atoms relaxed, at 0 K", "program": "dft", "known_error": "In our tests of r²SCAN on three strongly magnetic metals, the net moment's fall with pressure was within 12% of the measured one in two of them, but three times too small in YFe₂, and in 29 crystals whose d ln m/d ln V was 1 or more, another meta-GGA found no magnetic order in half, and typically differed by a factor of two in the rest."}, "notes": ["The remaining notes are on the crystal's structure and ground state.", "r²SCAN+U can choose the wrong magnetic order, or give one to a crystal that really has none."], "caution": "Some of these results are doubtful; see the notes after them.", "values": {"log_moment_slope_with_log_volume": 0.07, "hydrostatic_bulk_modulus_GPa": 204}, "structure": {"cell": {"a": 7.52}, "sites": [["Sr", "2a", 0, 0, 0], ["Ni", "6b", 0, 0.5, 0.5], ["Pd", "8c", 0.25, 0.25, 0.25], ["O", "24g", 0, 0.1783, 0.3123]], "relaxed_in": "r²SCAN+U (U = 2.4 eV on Ni)", "starting_structure": "a calculated one from the Open Quantum Materials Database"}, "ground_state": {"method": "r²SCAN+U", "program": "dft", "energy_above_hull_meV_per_atom": 96, "magnetic_order": "ferromagnetic", "kind_of_order_is_decided_in_this_method": false}, "notes_on_the_results": {"notes": ["With 2% less and more volume (steps of 0.02 in ln V), and the shape and atoms relaxed, in the same magnetic order, the pressure changes by +4.28 and −3.88 GPa, which is a bulk modulus of 204 GPa.", "The integral of the spin density's size, which is 0.30 μB per atom, changes by −0.12% when squeezed and by +0.14% when stretched, so d ln m/d ln V is 0.07. The net moment changes by +0.002 and −0.003 μB per formula unit.", "Its elastic constants didn't settle whether the structure is mechanically stable, and these results are for it with its symmetry kept.", "The remaining notes are on the crystal's structure and ground state.", "The magnetic order is undecided, since the lowest states are too close to rank with confidence.", "The crystal comes out as a metal with its U, which suits insulators: a U favours moments, and an order of charges or orbitals that would open a gap can be missed."]}, "run_times": {"this_property": ["r²SCAN+U relaxation in a fixed cell, 3 runs (20 atoms, 8×8×8 k-mesh, spin-polarised): from 25 s (2 steps) to 32 s (3 steps) on 16 vCPUs (AMD EPYC), summing to 85 s."]}}